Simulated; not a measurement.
{"formula": "PuCl4", "space_group": "P2/c", "property": "Bader charges", "method": {"name": "r²SCAN+rVV10, with Bader's analysis of the density", "program": "our DFT code", "known_error": "In our tests on over 100 crystals, our DFT code's and VASP's mean charges of an element differed by 0.01 e in the median, and by about 0.3 e at most, in perchlorates, where our DFT code's match a calculation with all the electrons."}, "notes": ["Sites are numbered by element in the order of the structure's list, and are given only where an element's atoms differ by 0.05 e or more.", "A Bader charge is not an oxidation state: in a salt it's usually smaller, and in an alloy it also counts how the atoms share the space.", "Our own script averages the atoms' charges, and gives any maximum of the density on a bond between two like atoms of a non-metal or metalloid to those atoms.", "The values leave out spin–orbit coupling.", "The remaining notes are on the crystal's structure and ground state.", "A partly filled 5f shell has several states in r²SCAN, and a calculation can end in one that is up to 0.1 eV per atom above the lowest, with another gap and another ranking of the magnetic orders.", "r²SCAN puts the filled 5f levels of plutonium too high and the empty ones too low, so the real gap may be much wider than r²SCAN's, as it was by 1.5 to 2 eV in our tests of three dioxides.", "r²SCAN+rVV10 can choose the wrong magnetic order, or give one to a crystal that really has none."], "caution": "The crystal's structure or ground state is in some doubt; see the notes after the results.", "values": {"mean_charges_e": {"Pu": 2.24, "Cl": -0.56}, "charges_of_unlike_sites_e": {"Cl1": -0.59, "Cl2": -0.53}, "mean_basin_volumes_Å3": {"Pu": 18.3, "Cl": 32.5}}, "structure": {"cell": {"a": 6.444, "b": 7.232, "c": 6.941, "beta": 112.61}, "sites": [["Pu", "2e", 0, 0.1575, 0.25], ["Cl", "4g", 0.2367, 0.1148, 0.0101], ["Cl", "4g", 0.2604, 0.382, 0.4928]], "relaxed_in": "r²SCAN+rVV10", "starting_structure": "a calculated one from the Alexandria database"}, "ground_state": {"method": "r²SCAN+rVV10", "program": "our DFT code", "energy_above_hull_meV_per_atom": 79, "magnetic_order": "ferromagnetic", "kind_of_order_is_decided_in_this_method": false}, "notes_on_the_results": {"notes": ["The remaining notes are on the crystal's structure and ground state.", "The crystal lies 79 meV per atom above another structure of this formula, one built by analogy with a form of ThCl₄, in space group C2/c.", "The ground state's moments on plutonium are the spins alone, without the orbital moments that spin–orbit coupling brings. The real moments on plutonium, and their order, may be quite different, or they may vanish.", "The magnetic order is undecided, since the lowest states are too close to rank with confidence.", "The gap depends on the order: in r²SCAN+rVV10 and on the same k-points, another state, with opposed spins and no net moment, has a gap that is 0.05 eV wider."]}, "run_times": {"this_property": ["Our DFT code, r²SCAN+rVV10 single point with Bader charges (10 atoms, 144 k-points, spin-polarised): 64 s on 16 vCPUs (Intel Xeon)."]}}